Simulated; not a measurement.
{"formula": "Ca2IrO4", "space_group": "I4_1/acd", "property": "relaxed structure and formation energy", "method": {"name": "r²SCAN", "program": "our DFT code", "known_error": "On oxides and halides in our tests, it missed measured formation enthalpies by 0.07 eV per atom and volumes by 1% on average. Its competing phases and elements may have used any of our builds. Put on one zero, their energies agreed within 0.13 meV per atom in nine of ten, but about one magnetic run in fifty ended in another state."}, "notes": ["A learned potential took the relaxation's first steps, and DFT finished it. No distortion of lower symmetry was looked for, except any that an order of spins or orbitals brings, so the crystal may be unstable against one.", "The values with spin–orbit coupling rest on a further run, with no atom moved and the spins started along c. All the others leave it out. In our tests on six compounds, our DFT code and VASP differed by 0.01 eV per atom on average in the coupling's effect on the formation energy.", "The hull is built from a list of measured and predicted phases of these elements, in the same method. Most of those were relaxed by a learned potential and then loosely by DFT, which in a few left the potential's cell as it was.", "In our tests the cohesive energies of 22 transition metals missed by 0.4 eV per atom on average, and a compound carries its elements' errors in proportion.", "The states at the Fermi level are averaged over about 0.1 eV.", "A label such as O1 counts that element's sites, in the structure's order.", "The formation energy is relative to fcc Ca, fcc Ir and O₂ molecules.", "Without a U, r²SCAN can turn an insulating oxide or halide with moments into a metal.", "The magnetic orders were compared without spin–orbit coupling, which is strong on Ir, and can change which is lowest.", "r²SCAN can give a metal moments that are too large, or that the real one lacks, and can choose the wrong order."], "caution": "Some of these results are doubtful; see the notes after them.", "structure": {"origin_choice": 2, "cell": {"a": 5.34, "c": 24.76}, "sites": [["Ca", "16d", 0, 0.25, 0.0491], ["Ir", "8a", 0, 0.25, 0.375], ["O", "16d", 0, 0.25, 0.2923], ["O", "16f", 0.1775, 0.4275, 0.125]], "relaxed_in": "r²SCAN", "before_relaxation": {"source": "a guess, made by putting other elements into another crystal's structure, and relaxing or resizing it with learned potentials", "space_group": "I4_1/acd", "origin_choice": 2, "cell": {"a": 5.309, "c": 24.934}, "sites": [["Ca", "16d", 0, 0.25, 0.0487], ["Ir", "8a", 0, 0.25, 0.375], ["O", "16d", 0, 0.25, 0.2925], ["O", "16f", 0.1759, 0.4259, 0.125]]}}, "values": {"formation_energy_eV_per_atom": -2.213, "energy_above_hull_meV_per_atom": 75, "cohesive_energy_eV_per_atom": 5.45, "band_gap_eV": 0.0, "states_at_fermi_level_per_eV_per_atom": 0.31, "unenhanced_sommerfeld_coefficient_mJ_per_K2_per_mol_of_atoms": 0.74, "density_g_per_cm3": 6.33, "volume_Å3_per_atom": 12.61, "magnetic_order": "ferromagnetic", "kind_of_order_is_decided_in_this_method": false, "net_moment_μB_per_formula_unit": 1.0, "formation_energy_with_spin_orbit_eV_per_atom": -2.237, "band_gap_with_spin_orbit_eV": 0.0, "states_at_fermi_level_with_spin_orbit_per_eV_per_atom": 0.22, "dimensions_of_bonding": 3, "is_polar": false, "nearest_neighbours_Å": {"Ir–O": 1.97, "Ca–O": 2.26}, "neighbours": {"Ca": "7 O (1 at 2.26, 2 at 2.31 and 4 at 2.68 Å) [2 more O at 3.08 Å]", "Ir": "6 O (4 at 1.97 and 2 at 2.05 Å) [IrO₆ octahedron]", "O1": "1 Ir at 2.05 Å and 5 Ca (1 at 2.26 and 4 at 2.68 Å)", "O2": "2 Ir at 1.97 Å (148° apart) and 2 Ca at 2.31 Å"}, "shortest_distances_of_other_pairs_Å": {"Ca–Ir": 3.27, "Ca–Ca": 3.61, "Ir–Ir": 3.78}, "lowest_mixture_of_other_formulas": [{"formula": "Ca5Ir3O12", "space_group": "P-62m", "share_of_atoms": 0.816, "formation_energy_eV_per_atom": -2.159, "structure_is_from": "OQMD"}, {"formula": "CaO", "space_group": "Fm-3m", "share_of_atoms": 0.163, "formation_energy_eV_per_atom": -3.219, "structure_is_from": "the Materials Project"}, {"formula": "Ir", "share_of_atoms": 0.02}], "energy_above_that_mixture_meV_per_atom": 75}, "measured": ["Measured on Ca2IrO4 (P-62m): volume 11.70 Å³/atom (diffraction)."], "notes_on_the_results": {"notes": ["Through its 7 O, Ca shares edges with 9 Ca and 4 Ir, and corners with 4 Ca and 1 Ir. Through its 6 O, Ir shares edges with 8 Ca, and corners with 2 Ca and 4 Ir (Ir–O–Ir 148°).", "Another structure of this formula, one from OQMD in space group Cmmm, lies 39 meV per atom below the crystal. That structure has a formation energy of −2.252 eV per atom and 14.3 Å³ per atom, and is listed with 7 atoms in its primitive cell. On its own mesh of k-points, that structure's gap is zero in r²SCAN (a full calculation may find another magnetic order, and a gap that differs by about 1 eV).", "Another structure of this formula, one from the Materials Project in space group P-62m, lies 32 meV per atom below the crystal.", "The relaxed crystal is itself among the listed phases, one built by analogy with a form of Sr₂IrO₄.", "The magnetic order is undecided, since the lowest states are too close to rank with confidence.", "The Ir ions lie on a symmetry axis and, by a rough count from the net moment, may have their d level partly filled. Uniform strains that split it led to no clearly lower state, but no run started from a Jahn–Teller distortion that alternates from ion to ion. So r²SCAN could have missed a gap that needs such a distortion, or an order of the orbitals or charges.", "Its Fermi level lies about 0.8 eV below a gap of about 1.3 eV, with 4 holes between them for every 28 atoms.", "Spin–orbit coupling takes its largest spin moment from 0.42 to 0.06 μB."]}, "run_times": {"relaxation_and_ground_state": ["The learned potential PET-MAD, first guess at the structure, which DFT may not use (28 atoms): 18 s on 4 vCPUs (AMD EPYC).", "Our DFT code, r²SCAN single point, 3 runs (28 atoms): from 12 s (72 k-points, light settings) to 23 s (25 k-points, spin-polarised) on 4 vCPUs (AMD EPYC), summing to 55 s.", "Our DFT code, r²SCAN single point, 16 runs (spin-polarised): from 9 s (28 atoms, 72 k-points, light settings) to 35 s (56 atoms, 128 k-points) on 16 vCPUs (AMD EPYC), summing to 4.8 min.", "Our DFT code, r²SCAN relaxation, 5 runs (spin-polarised): from 15 s (28 atoms, 100 k-points, 6 steps) to 80 s (56 atoms, 128 k-points, 5 steps) on 16 vCPUs (AMD EPYC), summing to 3.4 min.", "Our DFT code, r²SCAN single point (28 atoms, 64 k-points, spin-polarised, light settings): 2.0 min on 16 vCPUs (AMD EPYC).", "Our DFT code, r²SCAN single point with band energies, 2 runs (28 atoms, 256 k-points, spin-polarised): 19 s (bands at 3 k-points) and 38 s (bands at 65 k-points) on 16 vCPUs (AMD EPYC).", "Our DFT code, r²SCAN single point with density of states (28 atoms, 64 k-points, 512-point k-mesh for the density of states, spin-polarised): 22 s on 16 vCPUs (AMD EPYC).", "Our DFT code, r²SCAN+SOC single point with density of states, 2 runs (28 atoms, 64 k-points, 512-point k-mesh for the density of states): 56 to 85 s each on 16 vCPUs (AMD EPYC).", "Together these used 3.8 vCPU-hours."]}}